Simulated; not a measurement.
{"formula": "C4H8O8V", "space_group": "Aea2", "property": "band gap", "method": {"name": "HSE06, without phonons or spin–orbit coupling", "program": "dft", "known_error": "In our tests on seven magnetic oxides of Ti or V, HSE06's gap was 0.9 to 2.2 eV wider than the measured one."}, "notes": ["The least direct gap is taken within one spin.", "Excitations within a partly filled d shell can absorb light far below this gap.", "Coordinates of k are in the reciprocal axes of the conventional cell.", "The remaining notes are on the crystal's structure and ground state.", "r²SCAN+U+rVV10 can choose the wrong magnetic order, or give one to a crystal that really has none.", "A U can give moments to a compound with one d electron that really has none, as it does the metal SrVO₃, and VO₂, whose ions really pair."], "caution": "The crystal's structure or ground state is in some doubt; see the notes after the results.", "structure": {"cell": {"a": 8.628, "b": 10.851, "c": 8.475}, "sites": [["V", "4a", 0, 0, -0.0052], ["H", "8b", 0.0142, 0.1523, 0.4019], ["H", "8b", 0.1588, 0.4368, 0.9187], ["H", "8b", 0.2254, 0.15, 0.1075], ["H", "8b", 0.2081, 0.1592, 0.9199], ["C", "8b", 0.0716, 0.4022, 0.8367], ["C", "8b", 0.1457, 0.3233, 0.7109], ["O", "4a", 0, 0, 0.2528], ["O", "4a", 0, 0, 0.8073], ["O", "8b", 0.1231, 0.3526, 0.5673], ["O", "8b", 0.1985, 0.1017, 0.0105], ["O", "8b", 0.2253, 0.2328, 0.7522]], "relaxed_in": "r²SCAN+U+rVV10 (U = 1 eV on V)", "starting_structure": "a measured one from the Crystallography Open Database"}, "values": {"band_gap_eV": 4.43, "gap_type": "indirect, but nearly direct", "valence_top_at": "Γ", "conduction_bottom_at": "zone-boundary point k = (0.5, 1, 0)", "least_direct_gap_eV": 4.46, "least_direct_gap_at": "Γ", "sizes_of_the_largest_moments_within_atomic_spheres_μB": {"V": 0.71, "O": 0.12}}, "ground_state": {"method": "r²SCAN+U+rVV10", "program": "dft", "energy_above_hull_meV_per_atom": 124, "band_gap_eV": 2.75, "magnetic_order": "ferromagnetic", "kind_of_order_is_decided_in_this_method": false}, "notes_on_the_results": {"notes": ["Both edges belong to the majority spin.", "The remaining notes are on the crystal's structure and ground state.", "The magnetic order is undecided, since the lowest states are too close to rank with confidence."]}, "run_times": {"this_property": ["HSE06 single point with band energies (42 atoms, 3×3×3 k-mesh, bands at 6 k-points, spin-polarised): 1.8 min on 16 vCPUs (Intel Xeon)."]}}